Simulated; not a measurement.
{"formula": "K2Ca2WO6", "space_group": "C2/m", "property": "orbital make-up of the electronic states", "method": {"name": "r²SCAN, with Löwdin's projections of the states", "program": "our DFT code", "known_error": "In our tests on 61 crystals, our DFT code and VASP agreed within 0.05 eV on a centre and 1 point on a share nine times in ten, but another choice of orbitals often changes a share by 10 to 60% of itself, and typically moves a centre by 0.1 eV, or by 0.3 for an early metal's d and 0.7 for a metal's p."}, "notes": ["Our DFT code projects the states on free atoms' orbitals, made orthogonal by Löwdin's method, and our own script averages over energy, so counts and shares are approximate.", "A shell's centre is the mean energy of the middle 80% of its filled states, over all its element's atoms, and its marks are the means around their 10% and 90% points. Its count includes its share of the bonds, so a formally empty shell has one too.", "What a shell has below the lowest energy that is counted, as in the 2s bands of N, O and F, is left out, so its count can be short.", "Energies are from the valence-band top, and states are counted down to −12 eV, or −17 for K 3p. A shell may have gaps between its marks, so its centre is a mean and needn't be a level. Weight in a distant band can pull a mark far out, and the centre too.", "The shares of the highest filled and the lowest empty state are means over any states that are degenerate with them. Those within 0.3 eV can differ, since a flatter band nearby can outweigh that state.", "The rest of the states lies in shells that aren't named, such as most elements' outer s, or in no orbital, as between the atoms. Most metals' empty p shells aren't projected on, so their neighbours' counts and shares take in part of that weight.", "The empty d shell of Ca is projected on for the shares, and not for the counts.", "The d shell of Ca is wide enough to take in part of the neighbours' states, so its weight in the filled states can be too high.", "These states are calculated without spin–orbit coupling, which would split W 5d.", "The remaining notes are on the crystal's structure and ground state.", "In a wide-gap oxide of Ti, V, Nb, Ta, Mo or W, the gap in r²SCAN is typically 0 to 15% below the measured edge of absorption, by our tests."], "values": {"filled_shells": {"K 3p": {"electrons_per_atom": 6.0, "centre_eV": -12.13, "lower_mark_eV": -12.5, "upper_mark_eV": -11.9}, "W 5d": {"electrons_per_atom": 3.1, "centre_eV": -3.65, "lower_mark_eV": -3.9, "upper_mark_eV": -3.3}, "O 2p": {"electrons_per_atom": 5.1, "centre_eV": -1.62, "lower_mark_eV": -3.7, "upper_mark_eV": -0.4}}, "shares_within_0.3_eV_of_the_valence_band_top_percent": {"O 2p": 96, "Ca 3d": 2, "the rest": 2}, "shares_within_0.3_eV_of_the_conduction_band_bottom_percent": {"W 5d": 60, "O 2p": 26, "Ca 3d": 5, "the rest": 10}, "shares_of_the_highest_filled_state_percent": {"O 2p": 98, "the rest": 2}, "shares_of_the_lowest_empty_state_percent": {"W 5d": 53, "O 2p": 20, "Ca 3d": 9, "the rest": 18}}, "structure": {"cell": {"a": 5.806, "b": 9.774, "c": 6.471, "beta": 107.36}, "sites": [["K", "4g", 0, 0.1712, 0], ["Ca", "4h", 0, 0.3365, 0.5], ["W", "2c", 0, 0, 0.5], ["O", "4i", 0.2172, 0, 0.3236], ["O", "8j", 0.197, 0.1436, 0.6742]], "relaxed_in": "r²SCAN", "starting_structure": "a calculated one from the Alexandria database"}, "ground_state": {"method": "r²SCAN", "program": "our DFT code", "energy_above_hull_meV_per_atom": 49, "magnetic_order": "none"}, "notes_on_the_results": {"notes": ["The highest energy at which K 3p holds most of the states is −11.84 eV, and the next band begins 7.75 eV above that."]}, "run_times": {"this_property": ["Our DFT code, r²SCAN single point with density of states, 2 runs (11 atoms, 100 k-points, 1,296-point k-mesh for the density of states): 18 to 28 s each on 16 vCPUs.", "Of these, the runs added for the analysis of the shells (methods run: r²SCAN) used 7.5 vCPU-minutes.", "Of these, the runs added for the analysis of the band edges (methods run: r²SCAN) used 4.8 vCPU-minutes.", "A calculation may also rest on runs that weren't added for it."]}}